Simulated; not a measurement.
{"material": "amorphous Al₀.₈Sc₀.₂O₁.₅ on Ge", "family": "amorphous insulators on silicon, germanium and other cubic channels", "design": {"channel": "Ge", "host": "Al", "guest": "Sc", "share": 0.2, "nitrogen": 0}, "what": "one periodic stack of amorphous Al₀.₈Sc₀.₂O₁.₅ and Ge(001), with two interfaces", "formula": "Al48Sc12Ge88O106", "method": "A stack is periodic, with two abrupt interfaces on Ge(001), and has no native oxide, interlayer, hydrogen or fixed charge. The insulator has just enough extra anions to take the electrons of the faces' cut bonds. The insulator was melted and quenched between the faces by the learned potential PET-MAD, with every mass set to 25 u, under restraints that keep the channel whole, its back bonds free of anions, the anions apart and the film unpolarised. Then r²SCAN relaxed it for up to about eight steps at one k-point, with the channel's inner planes held, and lined up the two sides by the potentials at their atoms. The insulator's edges are medians over 6 cells of the glass alone, which PET-MAD quenched and r²SCAN relaxed. They are from PBE0 with 1/ε∞ of exact exchange, in one snapshot of PET-MAD's zero-point and 300 K vibrations. The channel's edges are HSE06's at r²SCAN's lattice, with the valence edge raised as spin–orbit coupling raises r²SCAN's. The code is our DFT code, but for the channel's lattice and spin–orbit shift and the glass's ε∞, which are VASP's.", "check_against_measurements": {"summary": "This method failed its check, against internal photoemission from one group on 12 channels and photoemission from seven groups on silicon. Between channels, a change in the insulator's conduction edge over the channel's valence edge was 0.68 eV off (root mean square), where 0.5 was allowed and predicting no change gives 0.70. A change of insulator was 0.69 eV off for electrons, against 0.64, and 0.87 for holes, against 0.92. Without silica, both were about twice as far off as predicting no change. Against internal photoemission, the conduction edges of insulators other than silica lay 0.5 eV too low on silicon, on average, and 0.5 eV too high on germanium. Barriers for holes were 0.7 eV too high on average, and Al₂O₃'s and HfO₂'s on silicon 0.9 to 2.3 eV too high. Nine of the alloy channels weren't compared, SiGe among them. The channel's gap, which the barrier for electrons subtracts, is unchecked, as are the density, the permittivity and the bonds.", "properties": {}}, "caveats": ["The potential feels no long-range field, and it sets where the ions near the interface end up, and so the interface's dipole. Melting eight pairs again in r²SCAN moved their mean barriers by up to 0.7 eV, and the standard errors leave that out.", "A stack has a gap if r²SCAN gives it over 0.3 eV at its one k-point. The others are averaged in, and the mean is unsound if they are the majority.", "By our own rule, a cell is partly crystallised if its cations' strongest Bragg peak is over half a perfect crystal's. Glassy ones have 0.15 to 0.4 of it, and some lie between.", "The hybrid's gaps of these glasses can miss those of real films by about 2 eV either way. Silica's is 9.9 eV against a measured 8.9 (Afanas'ev and Stesmans, 2000)."], "against_photoemission": "This very pair wasn't compared. In the check's Al₂O₃ on Ge, the insulator's conduction edge over the channel's valence edge is 0.58 eV above one group's measured value, and the barrier for holes is 0.48 eV above what follows from that group's gap of the insulator. This design may miss by another amount.", "this_stack": {"electron_barrier_ev": 2.21, "hole_barrier_ev": 4.154, "r2scan_gap_at_one_k_point_ev": 0.9}, "mean_of_all_stacks": {"electron_barrier_ev": 2.719, "hole_barrier_ev": 3.645, "percent_with_a_gap": 90.0}, "partly_crystallised": false, "strongest_bragg_peak_of_the_cations": 0.19, "mean_atom_of_the_channel_faces": {"bonds_to_insulator_anions": 2.125, "bonds_to_insulator_cations": 0.125, "bonds_along_the_face": 0.0, "share_with_under_four_bonds": 0.0}, "largest_force_left_ev_angstrom": 0.102, "quench_ps": 13.8, "structure_from_learned_potential": {"lattice_angstrom": [[11.361, 0.0, 0.0], [0.0, 11.361, 0.0], [0.0, 0.0, 32.133]], "sites_fractional": [["Ge", 0.9864, 0.9772, 0.4418], ["Ge", 0.2782, 0.2793, 0.4411], ["Ge", 0.0043, 0.5273, 0.4469], ["Ge", 0.2252, 0.7267, 0.4461], ["Ge", 0.5269, 0.0224, 0.4422], ["Ge", 0.739, 0.23, 0.4359], ["Ge", 0.4927, 0.4806, 0.4422], ["Ge", 0.7687, 0.7748, 0.4421], ["Ge", 0.122, 0.3843, 0.4023], ["Ge", 0.3811, 0.1311, 0.3988], ["Ge", 0.1284, 0.8701, 0.3991], ["Ge", 0.3752, 0.6252, 0.4017], ["Ge", 0.6238, 0.3732, 0.3955], ["Ge", 0.8823, 0.1178, 0.3961], ["Ge", 0.6306, 0.8806, 0.3973], ["Ge", 0.8756, 0.6316, 0.3982], ["Ge", 0.0043, 0.2542, 0.3557], ["Ge", 0.2529, 0.001, 0.3562], ["Ge", 0.0016, 0.7519, 0.3535], ["Ge", 0.2501, 0.5021, 0.3555], ["Ge", 0.5007, 0.2495, 0.3521], ["Ge", 0.7519, 0.0015, 0.3522], ["Ge", 0.4997, 0.7516, 0.3562], ["Ge", 0.7526, 0.5024, 0.3548], ["Ge", 0.125, 0.125, 0.3094], ["Ge", 0.375, 0.375, 0.3094], ["Ge", 0.125, 0.625, 0.3094], ["Ge", 0.375, 0.875, 0.3094], ["Ge", 0.625, 0.125, 0.3094], ["Ge", 0.875, 0.375, 0.3094], ["Ge", 0.625, 0.625, 0.3094], ["Ge", 0.875, 0.875, 0.3094], ["Ge", 0.0, 0.0, 0.2652], ["Ge", 0.25, 0.25, 0.2652], ["Ge", 0.0, 0.5, 0.2652], ["Ge", 0.25, 0.75, 0.2652], ["Ge", 0.5, 0.0, 0.2652], ["Ge", 0.75, 0.25, 0.2652], ["Ge", 0.5, 0.5, 0.2652], ["Ge", 0.75, 0.75, 0.2652], ["Ge", 0.125, 0.375, 0.221], ["Ge", 0.375, 0.125, 0.221], ["Ge", 0.125, 0.875, 0.221], ["Ge", 0.375, 0.625, 0.221], ["Ge", 0.625, 0.375, 0.221], ["Ge", 0.875, 0.125, 0.221], ["Ge", 0.625, 0.875, 0.221], ["Ge", 0.875, 0.625, 0.221], ["Ge", 0.0, 0.25, 0.1768], ["Ge", 0.25, 0.0, 0.1768], ["Ge", 0.0, 0.75, 0.1768], ["Ge", 0.25, 0.5, 0.1768], ["Ge", 0.5, 0.25, 0.1768], ["Ge", 0.75, 0.0, 0.1768], ["Ge", 0.5, 0.75, 0.1768], ["Ge", 0.75, 0.5, 0.1768], ["Ge", 0.125, 0.125, 0.1326], ["Ge", 0.375, 0.375, 0.1326], ["Ge", 0.125, 0.625, 0.1326], ["Ge", 0.375, 0.875, 0.1326], ["Ge", 0.625, 0.125, 0.1326], ["Ge", 0.875, 0.375, 0.1326], ["Ge", 0.625, 0.625, 0.1326], ["Ge", 0.875, 0.875, 0.1326], ["Ge", 0.0058, 0.9966, 0.0904], ["Ge", 0.2522, 0.2544, 0.0861], ["Ge", 0.9996, 0.5002, 0.0868], ["Ge", 0.2604, 0.7426, 0.0879], ["Ge", 0.4989, 0.0037, 0.0853], ["Ge", 0.7478, 0.2563, 0.088], ["Ge", 0.506, 0.491, 0.0873], ["Ge", 0.7497, 0.7535, 0.0868], ["Ge", 0.1282, 0.3829, 0.041], ["Ge", 0.3874, 0.1424, 0.0401], ["Ge", 0.1395, 0.8763, 0.0481], ["Ge", 0.3826, 0.6125, 0.0426], ["Ge", 0.6244, 0.3694, 0.039], ["Ge", 0.8854, 0.133, 0.0504], ["Ge", 0.6204, 0.8732, 0.0402], ["Ge", 0.8799, 0.6308, 0.0432], ["Ge", 0.0277, 0.2257, 0.0018], ["Ge", 0.2401, 0.0206, 0.0043], ["Ge", 0.0108, 0.7674, 0.0023], ["Ge", 0.2319, 0.5256, 0.9944], ["Ge", 0.5023, 0.2574, 0.9822], ["Ge", 0.7809, 0.9924, 0.0082], ["Ge", 0.525, 0.7133, 0.9971], ["Ge", 0.7416, 0.5208, 0.9994], ["O", 0.2651, 0.5983, 0.5978], ["O", 0.8475, 0.8503, 0.9009], ["O", 0.6674, 0.0145, 0.7502], ["O", 0.7097, 0.439, 0.7183], ["O", 0.9819, 0.6816, 0.5949], ["O", 0.8085, 0.5468, 0.643], ["Al", 0.2273, 0.6121, 0.716], ["Al", 0.8301, 0.5086, 0.6959], ["Al", 0.2422, 0.3264, 0.8435], ["Al", 0.1225, 0.2541, 0.5822], ["O", 0.4897, 0.9098, 0.7292], ["O", 0.2733, 0.9973, 0.8532], ["O", 0.2782, 0.9665, 0.9536], ["Al", 0.3562, 0.8485, 0.7617], ["Al", 0.3725, 0.3761, 0.9267], ["O", 0.948, 0.8293, 0.6637], ["Al", 0.1179, 0.702, 0.9234], ["O", 0.0345, 0.2686, 0.627], ["Sc", 0.1033, 0.3715, 0.6722], ["Al", 0.9771, 0.0066, 0.8515], ["Al", 0.6129, 0.6433, 0.5162], ["Sc", 0.4285, 0.6894, 0.5923], ["Al", 0.9706, 0.0146, 0.7322], ["O", 0.193, 0.2262, 0.8844], ["Al", 0.7146, 0.7166, 0.7291], ["O", 0.2858, 0.7748, 0.717], ["O", 0.2448, 0.7442, 0.8076], ["Al", 0.9274, 0.9338, 0.9383], ["O", 0.4975, 0.3646, 0.7934], ["O", 0.6118, 0.9424, 0.8296], ["O", 0.534, 0.5749, 0.8196], ["O", 0.2322, 0.3557, 0.5608], ["O", 0.6849, 0.0375, 0.8906], ["Al", 0.226, 0.5924, 0.7966], ["O", 0.9789, 0.1587, 0.8395], ["Al", 0.8113, 0.9014, 0.6641], ["Al", 0.2144, 0.854, 0.8453], ["O", 0.0654, 0.8879, 0.8335], ["O", 0.2512, 0.9928, 0.6487], ["Sc", 0.2309, 0.1701, 0.7392], ["O", 0.2702, 0.2209, 0.8035], ["O", 0.3649, 0.3989, 0.8706], ["Al", 0.7615, 0.037, 0.584], ["O", 0.14, 0.3242, 0.7354], ["Sc", 0.2059, 0.9623, 0.5878], ["O", 0.9953, 0.358, 0.884], ["Al", 0.3543, 0.3746, 0.6725], ["O", 0.5006, 0.3981, 0.9568], ["O", 0.6197, 0.0613, 0.5615], ["O", 0.7973, 0.1618, 0.6125], ["O", 0.0393, 0.8189, 0.948], ["O", 0.2815, 0.7927, 0.4909], ["Al", 0.5927, 0.9011, 0.7761], ["Al", 0.9465, 0.8179, 0.8043], ["Sc", 0.7833, 0.4249, 0.523], ["O", 0.0275, 0.9547, 0.573], ["O", 0.8556, 0.9362, 0.8256], ["O", 0.3755, 0.2235, 0.9429], ["O", 0.7825, 0.2706, 0.9079], ["O", 0.4756, 0.9635, 0.4882], ["Al", 0.8922, 0.2346, 0.8018], ["Al", 0.0393, 0.2058, 0.894], ["O", 0.1521, 0.8081, 0.6199], ["O", 0.0425, 0.0345, 0.4875], ["O", 0.1086, 0.0622, 0.7247], ["O", 0.1113, 0.5759, 0.757], ["O", 0.2543, 0.2502, 0.6696], ["O", 0.8142, 0.9096, 0.6092], ["O", 0.5752, 0.6482, 0.7211], ["O", 0.5872, 0.3433, 0.8642], ["O", 0.9136, 0.4878, 0.4878], ["Al", 0.2959, 0.2273, 0.5343], ["Al", 0.976, 0.8361, 0.6069], ["O", 0.8922, 0.8847, 0.9938], ["O", 0.2538, 0.49, 0.6815], ["Al", 0.7213, 0.14, 0.9292], ["O", 0.636, 0.1259, 0.4655], ["O", 0.4596, 0.1405, 0.8563], ["O", 0.4467, 0.9475, 0.9037], ["O", 0.9537, 0.3797, 0.7952], ["Sc", 0.9955, 0.4964, 0.8466], ["O", 0.9627, 0.4376, 0.7062], ["O", 0.4964, 0.1274, 0.7837], ["Sc", 0.3153, 0.0944, 0.906], ["O", 0.2602, 0.4635, 0.9459], ["O", 0.177, 0.4686, 0.8276], ["Al", 0.9007, 0.2618, 0.5962], ["Al", 0.893, 0.3728, 0.9263], ["O", 0.9843, 0.2606, 0.9499], ["Al", 0.4657, 0.0547, 0.568], ["O", 0.9955, 0.2079, 0.5541], ["Al", 0.9758, 0.0623, 0.5345], ["O", 0.5828, 0.521, 0.4839], ["O", 0.6672, 0.2939, 0.5488], ["O", 0.6101, 0.1591, 0.9647], ["O", 0.8202, 0.0496, 0.9566], ["Al", 0.4906, 0.4419, 0.8413], ["O", 0.0627, 0.5, 0.628], ["O", 0.0038, 0.0431, 0.9045], ["O", 0.3694, 0.9314, 0.5604], ["O", 0.4736, 0.5224, 0.5742], ["O", 0.6401, 0.1933, 0.7079], ["Sc", 0.5236, 0.774, 0.6799], ["O", 0.4946, 0.7357, 0.5343], ["O", 0.838, 0.4793, 0.9587], ["O", 0.8134, 0.4862, 0.8695], ["Al", 0.0424, 0.429, 0.7538], ["Al", 0.6207, 0.3415, 0.6909], ["O", 0.3833, 0.793, 0.6427], ["O", 0.1438, 0.6466, 0.9755], ["O", 0.8203, 0.0635, 0.5335], ["O", 0.2175, 0.1344, 0.5718], ["Sc", 0.5472, 0.2677, 0.5946], ["O", 0.5708, 0.6755, 0.6294], ["O", 0.1131, 0.6793, 0.6825], ["O", 0.1243, 0.112, 0.9851], ["O", 0.6909, 0.773, 0.7787], ["Al", 0.7607, 0.111, 0.7264], ["O", 0.4724, 0.8019, 0.7965], ["Al", 0.5423, 0.0153, 0.8707], ["O", 0.4764, 0.3895, 0.7049], ["Sc", 0.5014, 0.5065, 0.7528], ["O", 0.3355, 0.5677, 0.7575], ["Al", 0.5247, 0.0814, 0.7318], ["O", 0.8551, 0.6524, 0.7195], ["O", 0.8766, 0.4093, 0.5783], ["O", 0.8795, 0.8741, 0.4594], ["O", 0.8865, 0.1381, 0.7582], ["O", 0.9689, 0.853, 0.7491], ["O", 0.0199, 0.6191, 0.8939], ["O", 0.3032, 0.9892, 0.7741], ["Sc", 0.8383, 0.6709, 0.8807], ["Al", 0.3526, 0.0875, 0.8131], ["Al", 0.7378, 0.3517, 0.863], ["O", 0.6827, 0.7473, 0.8622], ["Al", 0.4068, 0.8492, 0.5135], ["O", 0.3967, 0.3596, 0.6206], ["O", 0.3854, 0.3802, 0.4627], ["O", 0.4325, 0.7451, 0.9553], ["Al", 0.9242, 0.5365, 0.6065], ["Al", 0.5883, 0.7178, 0.8199], ["O", 0.4399, 0.1937, 0.5439], ["Sc", 0.6449, 0.5305, 0.6092], ["Al", 0.5623, 0.2364, 0.8174], ["Al", 0.3543, 0.8477, 0.9284], ["O", 0.6982, 0.7407, 0.4877], ["O", 0.6315, 0.3661, 0.637], ["Al", 0.251, 0.8401, 0.6651], ["O", 0.6478, 0.6323, 0.9766], ["O", 0.1189, 0.6241, 0.4654], ["O", 0.9167, 0.6778, 0.8239], ["O", 0.7402, 0.2547, 0.8179], ["Al", 0.6983, 0.1636, 0.5189], ["O", 0.3957, 0.1246, 0.7069], ["O", 0.7001, 0.8238, 0.6887], ["O", 0.233, 0.2101, 0.4864], ["O", 0.7892, 0.2687, 0.4857], ["Al", 0.9839, 0.7405, 0.7071], ["Al", 0.3407, 0.1195, 0.6565], ["O", 0.2362, 0.7808, 0.8968], ["Al", 0.1279, 0.6435, 0.6222], ["O", 0.8526, 0.0244, 0.6939], ["Al", 0.7394, 0.9015, 0.8626], ["Al", 0.3328, 0.4604, 0.5854], ["O", 0.4568, 0.1125, 0.6199], ["O", 0.7072, 0.5691, 0.5524]]}, "structure_after_r2scan": {"lattice_angstrom": [[11.361, 0.0, 0.0], [0.0, 11.361, 0.0], [0.0, 0.0, 32.133]], "sites_fractional": [["Ge", 0.9802, 0.9705, 0.4416], ["Ge", 0.2727, 0.2767, 0.4397], ["Ge", 0.9972, 0.522, 0.446], ["Ge", 0.2187, 0.719, 0.4456], ["Ge", 0.5186, 0.0171, 0.441], ["Ge", 0.7325, 0.2235, 0.4357], ["Ge", 0.4898, 0.4734, 0.442], ["Ge", 0.7621, 0.7719, 0.4404], ["Ge", 0.1174, 0.3815, 0.4022], ["Ge", 0.376, 0.1287, 0.3984], ["Ge", 0.1248, 0.8662, 0.3995], ["Ge", 0.373, 0.6213, 0.4024], ["Ge", 0.6223, 0.3696, 0.3954], ["Ge", 0.8792, 0.1148, 0.3968], ["Ge", 0.6258, 0.879, 0.3964], ["Ge", 0.8714, 0.6288, 0.3979], ["Ge", 0.0015, 0.2514, 0.3551], ["Ge", 0.2492, 0.9975, 0.3554], ["Ge", 0.9985, 0.7495, 0.3531], ["Ge", 0.2478, 0.4993, 0.3553], ["Ge", 0.4984, 0.2465, 0.3517], ["Ge", 0.7497, 0.9999, 0.3517], ["Ge", 0.4962, 0.7484, 0.3554], ["Ge", 0.7505, 0.5001, 0.3538], ["Ge", 0.125, 0.125, 0.3094], ["Ge", 0.375, 0.375, 0.3094], ["Ge", 0.125, 0.625, 0.3094], ["Ge", 0.375, 0.875, 0.3094], ["Ge", 0.625, 0.125, 0.3094], ["Ge", 0.875, 0.375, 0.3094], ["Ge", 0.625, 0.625, 0.3094], ["Ge", 0.875, 0.875, 0.3094], ["Ge", 0.0, 0.0, 0.2652], ["Ge", 0.25, 0.25, 0.2652], ["Ge", 0.0, 0.5, 0.2652], ["Ge", 0.25, 0.75, 0.2652], ["Ge", 0.5, 0.0, 0.2652], ["Ge", 0.75, 0.25, 0.2652], ["Ge", 0.5, 0.5, 0.2652], ["Ge", 0.75, 0.75, 0.2652], ["Ge", 0.125, 0.375, 0.221], ["Ge", 0.375, 0.125, 0.221], ["Ge", 0.125, 0.875, 0.221], ["Ge", 0.375, 0.625, 0.221], ["Ge", 0.625, 0.375, 0.221], ["Ge", 0.875, 0.125, 0.221], ["Ge", 0.625, 0.875, 0.221], ["Ge", 0.875, 0.625, 0.221], ["Ge", 0.0, 0.25, 0.1768], ["Ge", 0.25, 0.0, 0.1768], ["Ge", 0.0, 0.75, 0.1768], ["Ge", 0.25, 0.5, 0.1768], ["Ge", 0.5, 0.25, 0.1768], ["Ge", 0.75, 0.0, 0.1768], ["Ge", 0.5, 0.75, 0.1768], ["Ge", 0.75, 0.5, 0.1768], ["Ge", 0.125, 0.125, 0.1326], ["Ge", 0.375, 0.375, 0.1326], ["Ge", 0.125, 0.625, 0.1326], ["Ge", 0.375, 0.875, 0.1326], ["Ge", 0.625, 0.125, 0.1326], ["Ge", 0.875, 0.375, 0.1326], ["Ge", 0.625, 0.625, 0.1326], ["Ge", 0.875, 0.875, 0.1326], ["Ge", 0.0038, 0.9975, 0.0907], ["Ge", 0.2508, 0.2535, 0.0865], ["Ge", 0.9972, 0.5008, 0.0875], ["Ge", 0.2587, 0.7431, 0.0884], ["Ge", 0.497, 0.0039, 0.0859], ["Ge", 0.7461, 0.2569, 0.0885], ["Ge", 0.504, 0.4909, 0.0875], ["Ge", 0.7486, 0.7534, 0.0871], ["Ge", 0.1224, 0.3801, 0.0416], ["Ge", 0.3821, 0.1391, 0.0398], ["Ge", 0.1339, 0.8734, 0.0482], ["Ge", 0.377, 0.6109, 0.0429], ["Ge", 0.6195, 0.3662, 0.0389], ["Ge", 0.8799, 0.1307, 0.0502], ["Ge", 0.6157, 0.8715, 0.0405], ["Ge", 0.8759, 0.6286, 0.043], ["Ge", 0.0208, 0.2225, 0.0024], ["Ge", 0.2324, 0.0184, 0.0054], ["Ge", 0.006, 0.764, 0.003], ["Ge", 0.2256, 0.5216, 0.9953], ["Ge", 0.494, 0.2548, 0.9838], ["Ge", 0.7759, 0.9878, 0.0097], ["Ge", 0.5185, 0.7117, 0.9982], ["Ge", 0.735, 0.5188, 0.0007], ["O", 0.2482, 0.589, 0.5984], ["O", 0.8315, 0.8403, 0.9016], ["O", 0.6487, 0.0065, 0.7502], ["O", 0.691, 0.4296, 0.7176], ["O", 0.9651, 0.6729, 0.5951], ["O", 0.7927, 0.5346, 0.6427], ["Al", 0.2062, 0.6016, 0.7162], ["Al", 0.8126, 0.4977, 0.6956], ["Al", 0.2257, 0.3155, 0.844], ["Al", 0.1051, 0.244, 0.5819], ["O", 0.4727, 0.9023, 0.7279], ["O", 0.2647, 0.9853, 0.8532], ["O", 0.2671, 0.9616, 0.9545], ["Al", 0.3423, 0.8461, 0.7585], ["Al", 0.3594, 0.3684, 0.9274], ["O", 0.9292, 0.8195, 0.6636], ["Al", 0.1063, 0.6925, 0.9241], ["O", 0.0159, 0.2599, 0.6264], ["Sc", 0.0841, 0.3613, 0.6721], ["Al", 0.9622, 0.9984, 0.8518], ["Al", 0.6053, 0.6394, 0.5152], ["Sc", 0.4134, 0.6774, 0.5912], ["Al", 0.9521, 0.0044, 0.7323], ["O", 0.177, 0.2153, 0.8848], ["Al", 0.6956, 0.7055, 0.729], ["O", 0.2671, 0.7681, 0.7158], ["O", 0.2217, 0.7268, 0.8113], ["Al", 0.9133, 0.9238, 0.9385], ["O", 0.4782, 0.3571, 0.7942], ["O", 0.595, 0.9305, 0.83], ["O", 0.5131, 0.5691, 0.8198], ["O", 0.2146, 0.3455, 0.5608], ["O", 0.673, 0.0293, 0.8901], ["Al", 0.2071, 0.5798, 0.797], ["O", 0.9598, 0.1504, 0.8403], ["Al", 0.7927, 0.8917, 0.6638], ["Al", 0.2008, 0.8431, 0.8465], ["O", 0.0525, 0.8815, 0.8339], ["O", 0.2367, 0.9851, 0.6467], ["Sc", 0.213, 0.1573, 0.7392], ["O", 0.2531, 0.2101, 0.8041], ["O", 0.3476, 0.3896, 0.8712], ["Al", 0.7446, 0.029, 0.5834], ["O", 0.1216, 0.3116, 0.7354], ["Sc", 0.1894, 0.9513, 0.586], ["O", 0.9811, 0.3499, 0.8847], ["Al", 0.3346, 0.3652, 0.6727], ["O", 0.4862, 0.3942, 0.9578], ["O", 0.6034, 0.0551, 0.5609], ["O", 0.7819, 0.1529, 0.6118], ["O", 0.0268, 0.8099, 0.9481], ["O", 0.2725, 0.7839, 0.4911], ["Al", 0.575, 0.893, 0.7758], ["Al", 0.9355, 0.808, 0.805], ["Sc", 0.7667, 0.4214, 0.5203], ["O", 0.0101, 0.9442, 0.5731], ["O", 0.842, 0.925, 0.826], ["O", 0.3642, 0.2165, 0.9432], ["O", 0.7687, 0.2625, 0.9081], ["O", 0.4671, 0.9546, 0.4868], ["Al", 0.8729, 0.2249, 0.8023], ["Al", 0.0232, 0.1971, 0.8948], ["O", 0.1356, 0.7989, 0.6207], ["O", 0.033, 0.0257, 0.4885], ["O", 0.0896, 0.0514, 0.7234], ["O", 0.0926, 0.5622, 0.7575], ["O", 0.2351, 0.2406, 0.6687], ["O", 0.795, 0.901, 0.6091], ["O", 0.556, 0.6374, 0.7209], ["O", 0.5703, 0.3389, 0.8649], ["O", 0.9018, 0.4825, 0.4862], ["Al", 0.2775, 0.2187, 0.533], ["Al", 0.9585, 0.8268, 0.607], ["O", 0.8839, 0.8785, 0.9945], ["O", 0.2344, 0.4799, 0.682], ["Al", 0.7085, 0.1307, 0.9294], ["O", 0.6261, 0.1214, 0.4647], ["O", 0.4467, 0.1333, 0.8563], ["O", 0.4362, 0.9429, 0.9053], ["O", 0.9356, 0.3688, 0.7959], ["Sc", 0.9798, 0.488, 0.847], ["O", 0.9433, 0.4243, 0.7066], ["O", 0.4786, 0.1203, 0.7833], ["Sc", 0.3031, 0.0876, 0.9069], ["O", 0.2489, 0.4592, 0.9465], ["O", 0.1596, 0.4552, 0.8276], ["Al", 0.8829, 0.2543, 0.595], ["Al", 0.8793, 0.3645, 0.927], ["O", 0.9711, 0.2527, 0.9506], ["Al", 0.4497, 0.0485, 0.5671], ["O", 0.9788, 0.1983, 0.5538], ["Al", 0.9599, 0.0528, 0.5341], ["O", 0.5809, 0.5107, 0.4846], ["O", 0.6495, 0.2886, 0.5479], ["O", 0.5988, 0.1547, 0.9648], ["O", 0.8068, 0.0403, 0.957], ["Al", 0.4726, 0.4358, 0.8419], ["O", 0.0448, 0.4899, 0.6275], ["O", 0.989, 0.0337, 0.9048], ["O", 0.356, 0.9243, 0.5592], ["O", 0.4568, 0.5092, 0.5742], ["O", 0.6225, 0.1846, 0.7074], ["Sc", 0.5073, 0.7617, 0.679], ["O", 0.4851, 0.7275, 0.5342], ["O", 0.825, 0.4736, 0.9585], ["O", 0.7986, 0.4779, 0.8695], ["Al", 0.0238, 0.4159, 0.7541], ["Al", 0.6016, 0.3328, 0.6903], ["O", 0.3691, 0.7849, 0.6412], ["O", 0.1343, 0.642, 0.9769], ["O", 0.8044, 0.0554, 0.533], ["O", 0.1991, 0.1238, 0.5703], ["Sc", 0.5269, 0.2642, 0.5929], ["O", 0.5538, 0.6629, 0.629], ["O", 0.091, 0.6653, 0.683], ["O", 0.1194, 0.1118, 0.9855], ["O", 0.6701, 0.7633, 0.7782], ["Al", 0.7428, 0.102, 0.7265], ["O", 0.4519, 0.796, 0.7954], ["Al", 0.5293, 0.0081, 0.8708], ["O", 0.4572, 0.379, 0.705], ["Sc", 0.4808, 0.4972, 0.753], ["O", 0.3158, 0.5599, 0.7572], ["Al", 0.5075, 0.0753, 0.7313], ["O", 0.8361, 0.6418, 0.7193], ["O", 0.8589, 0.4015, 0.5769], ["O", 0.8724, 0.8689, 0.4593], ["O", 0.8686, 0.1283, 0.7586], ["O", 0.9532, 0.8428, 0.7494], ["O", 0.006, 0.6108, 0.8949], ["O", 0.2852, 0.9831, 0.7729], ["Sc", 0.8234, 0.6614, 0.8813], ["Al", 0.3368, 0.0778, 0.813], ["Al", 0.7207, 0.3444, 0.8638], ["O", 0.6682, 0.7373, 0.8617], ["Al", 0.398, 0.842, 0.5128], ["O", 0.3772, 0.3515, 0.621], ["O", 0.38, 0.3756, 0.4622], ["O", 0.4245, 0.7416, 0.9564], ["Al", 0.9072, 0.5271, 0.6055], ["Al", 0.5686, 0.7119, 0.82], ["O", 0.4216, 0.1862, 0.5429], ["Sc", 0.6309, 0.5204, 0.6082], ["Al", 0.5442, 0.2289, 0.8179], ["Al", 0.3433, 0.8424, 0.9295], ["O", 0.6869, 0.7347, 0.4851], ["O", 0.6125, 0.3564, 0.6365], ["Al", 0.2382, 0.8343, 0.6638], ["O", 0.6395, 0.6285, 0.9778], ["O", 0.1122, 0.6171, 0.465], ["O", 0.9034, 0.6689, 0.8247], ["O", 0.7215, 0.2465, 0.8187], ["Al", 0.6845, 0.1582, 0.5184], ["O", 0.3784, 0.1159, 0.7059], ["O", 0.682, 0.8125, 0.6882], ["O", 0.2209, 0.207, 0.4843], ["O", 0.7787, 0.262, 0.4863], ["Al", 0.9647, 0.7306, 0.707], ["Al", 0.3237, 0.1125, 0.6553], ["O", 0.2251, 0.7742, 0.8986], ["Al", 0.1102, 0.6334, 0.6229], ["O", 0.8335, 0.013, 0.6946], ["Al", 0.7248, 0.891, 0.8625], ["Al", 0.3138, 0.4508, 0.5855], ["O", 0.44, 0.1077, 0.6189], ["O", 0.6955, 0.5661, 0.5525]]}, "definitions": "The barrier for holes is the channel's valence edge less the insulator's, and that for electrons is the insulator's conduction edge less the channel's. By our own rule, the glass's valence edge passes over one filled level for every 20 anions, which in oxides usually puts it 0.2 to 0.7 eV under the highest, and with nitrogen can put it further. Its conduction edge passes over up to as many empty levels that are spread over fewer than ten atoms.", "run_times": ["r²SCAN and HSE06 on the channel's crystal in our DFT code (8 atoms): 44 s on 16 vCPUs (Intel Xeon).", "melt, quench and vibrations of the glass with PET-MAD, 6 runs (125 atoms): 2,991 to 3,122 s each on 4 vCPUs (AMD EPYC).", "r²SCAN relaxation of the glass in our DFT code, 6 runs (125 atoms): 108 to 453 s each on 16 vCPUs (AMD EPYC, Intel Xeon).", "levels of the glass in our DFT code, once with HSE06 and twice with dielectric-dependent PBE0, 6 runs (125 atoms): 178 to 411 s each on 16 vCPUs (AMD EPYC, Intel Xeon).", "melt and quench of the insulator on the channel with PET-MAD, 10 runs (254 atoms): 588 to 1,617 s each on 16 vCPUs (AMD EPYC, Intel Xeon).", "r²SCAN relaxation of the stack in our DFT code, 10 runs (254 atoms): 289 to 778 s each on 16 vCPUs (AMD EPYC, Intel Xeon)."]}